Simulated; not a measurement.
{"formula": "LiBa2N", "space_group": "P4_2/nmc", "property": "surface energy and work function", "of": {"face": "(1 0 1)", "termination": "Li, with 2 Ba at 0.36 Å beneath it as cut"}, "method": {"name": "r²SCAN+rVV10 on a slab", "program": "dft", "known_error": "In our r²SCAN tests on four faces of Fe and Ni, work functions were 0.25 to 1.0 eV too low, and Fe's mean surface energy matched measurement; other magnets' are untested."}, "notes": ["The slab was started in the crystal's magnetic order, and no other was tried at the face.", "The surface stress is rough: in our test on one face of a metal, it went from 0.8 to 1.9 N/m with the mesh and the thickness.", "Layers, chains or molecules can stay where the learned potential left them, with forces under the limit, so the outer atoms' moves are unsure.", "The cut breaks 2.8 Ba–N (2.70 Å) bonds per nm², for the two new faces together.", "The slab is bare and stoichiometric. A learned potential (PET-OMat) chose its cut and starting positions, from which r²SCAN+rVV10 relaxed it, with its middle held. A reconstruction may have been missed, and no other thickness was tried.", "The remaining notes are on the crystal's structure and ground state.", "r²SCAN+rVV10 can give a metal moments that are too large, or that the real one lacks, and can choose the wrong order."], "caution": "Some of these results are doubtful; see the notes after them.", "structure": {"origin_choice": 2, "cell": {"a": 8.051, "c": 15.969}, "sites": [["Li", "8g", 0.25, 0.5226, 0.0362], ["Ba", "8g", 0.25, 0.028, 0.641], ["Ba", "8g", 0.25, 0.5164, 0.3346], ["N", "8g", 0.25, 0.0022, 0.1615]], "relaxed_in": "r²SCAN+rVV10", "starting_structure": "a calculated one from the Materials Project", "slab": {"atoms": 64, "thickness_A": 14.4, "surface_cell": {"a": 8.05, "b": 17.88, "gamma": 90.0}}}, "values": {"surface_energy_J_per_m2": 0.36, "work_function_eV": 2.5, "tensile_surface_stress_averaged_over_directions_N_per_m": 0.2, "outer_atoms_move_out_from_slab_middle_A": {"Li": 0.19}}, "ground_state": {"method": "r²SCAN+rVV10", "program": "dft", "energy_above_hull_meV_per_atom": 37, "magnetic_order": "ferromagnetic", "kind_of_order_is_decided_in_this_method": false}, "notes_on_the_results": {"notes": ["Those differ slightly, which adds to the error of any difference between the runs, and can by itself fail a check.", "The final run, on a finer mesh than the relaxation's, leaves forces of up to 0.10 eV/Å, so the moves are rough.", "The remaining notes are on the crystal's structure and ground state.", "The magnetic order is undecided, since a rougher run with opposed spins, which are slight within the atomic spheres, ended near or below parallel spins and wasn't followed up."]}, "run_times": {"this_property": ["The learned potential PET-OMat, first guess at the structure, which DFT may not use (32 atoms): 10 s on 4 vCPUs (AMD EPYC).", "The learned potential PET-OMat, screening and relaxations of candidate slabs, 4 runs: from 76 s (at most 96 atoms, 1 face) to 10 min (at most 96 atoms, 12 faces) on 16 vCPUs (AMD EPYC), summing to 21 min.", "r²SCAN+rVV10 relaxation in a fixed cell, 5 runs (spin-polarised, cell with vacuum): from 2.7 min (32 atoms, 25 k-points, 4 steps) to 14 min (64 atoms, 15 k-points, 9 steps) on 16 vCPUs (AMD EPYC), summing to 26 min.", "r²SCAN+rVV10 single point, 7 runs (spin-polarised): from 1.8 min (32 atoms, 49 k-points, cell with vacuum) to 6.4 min (64 atoms, 28 k-points, cell with vacuum) on 16 vCPUs (AMD EPYC), summing to 30 min.", "r²SCAN+rVV10 single point, 2 runs (32 atoms, 49 k-points, spin-polarised, cell with vacuum): 5.6 to 33 min each on 16 vCPUs (AMD EPYC).", "Together these used 31 vCPU-hours.", "These runs were for 5 cuts of its faces together."]}}